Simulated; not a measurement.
{"formula": "SrZnSbF", "space_group": "P4/nmm", "property": "infrared spectrum", "method": {"name": "r²SCAN, from the harmonic vibrations at Γ and the Born charges", "program": "dft", "known_error": "In our tests of r²SCAN on 200 measured infrared and Raman lines of 41 crystals, half of the frequencies were within 1.6% and nine in ten within 7%, soft ones worst, but no intensity was compared with a measurement."}, "notes": ["By symmetry, the optical modes are 2A1g + 2B1g + 4Eg, seen in Raman spectra alone; and 3A2u + 3Eu, seen in infrared spectra alone.", "The lines are at their harmonic, transverse frequencies. Stability away from Γ wasn't calculated. Only some are described one by one, mostly the strongest. Intensities are areas, averaged over directions and for a mole of the formula as it's written. A relative one has the largest as 100, and is null where symmetry forbids the line. Brackets give the direction of the field that is absorbed. Only the main shares of the kinetic energy are given. A line with no motion named may still stretch bonds.", "The remaining notes are on the crystal's structure and ground state.", "With spin–orbit coupling a gap in r²SCAN is usually too narrow, so it needn't be nearer the real one than the gap without."], "caution": "Some of these results are doubtful; see the notes after them.", "values": {"infrared_active_lines": 6, "strongest_line_cm-1": null}, "structure": {"origin_choice": 2, "cell": {"a": 4.295, "c": 9.472}, "sites": [["Sr", "2c", 0.25, 0.25, 0.3619], ["Zn", "2a", 0.75, 0.25, 0], ["Sb", "2c", 0.25, 0.25, 0.8228], ["F", "2b", 0.75, 0.25, 0.5]], "relaxed_in": "r²SCAN", "starting_structure": "a calculated one from the Materials Project"}, "ground_state": {"method": "r²SCAN", "program": "dft", "energy_above_hull_meV_per_atom": 0, "magnetic_order": "none"}, "notes_on_the_results": {"notes": ["In r²SCAN the least direct gap is only 0.17 eV, which is too small for us to rely on the response to a field. So the spectrum's numbers are only as calculated, and none but the number of lines counts as a value.", "Of the other modes, the infrared spectrum allows the one at 69 cm⁻¹, and forbids those at 115, 119, 137, 150, 155 and 216 cm⁻¹.", "The second strongest line, at 214 cm⁻¹, is 96% as strong as the strongest, so a small error could make them change places.", "The Born charges, as means over directions and each element's atoms, are 3.01 for Sr, 1.63 for Zn, −2.72 for Sb and −1.92 for F.", "The highest longitudinal wave lies at 344 cm⁻¹.", "Spin–orbit coupling closes the gap in r²SCAN, so these values, which leave it out, may be far off.", "The remaining notes are on the crystal's structure and ground state.", "In r²SCAN, a gap as narrow as this crystal's is often half the real one, or less."]}, "run_times": {"this_property": ["r²SCAN DFPT Γ-point phonons, permittivity and Born charges with their ground state (8 atoms, 216 k-points, 1,080-point k-mesh for the field's response in a reduced basis): 4.0 min on 16 vCPUs (AMD EPYC)."]}}